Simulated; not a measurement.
{"property": "core-level binding energies and their shifts (XPS)", "surface": "bare NiSi(010), in the setting Pnma, whose b is the shortest axis", "species": "TiCl4 (titanium tetrachloride), adsorbed whole. Its Ti is bonded to 1 Si of the surface; 1 of its Cl is bonded to 1 Ni of the surface; 2 of its Cl are each bonded to 1 Si of the surface.", "structure_from": "r²SCAN+rVV10 in our DFT code relaxed it, after a search with a learned potential. It's the lowest structure found in which the adsorbate stays whole, but the search also met a lower product of a reaction. In that functional it lies at -2.32 eV from the clean slab and the free adsorbate.", "series": ["Core levels after adsorption of compounds of Ti on bare NiSi(010), in the setting Pnma, whose b is the shortest axis, changing the ligands", "Core levels after adsorption of the compounds MCl4 on bare NiSi(010), in the setting Pnma, whose b is the shortest axis, changing the central atom M", "Core levels after adsorption of TiCl4 on bare silicides and aluminides, changing the compound"], "slab": "The slab was cut from the bulk crystal, with 5 atomic layers. The lowest 2 are held at the bulk's places. Here its cell has 40 Ni, 40 Si, Ti and 4 Cl in all, on 1.13 nm², which makes 0.89 of the added species per nm². This five-layer slab takes a (1×2) distortion of up to 0.5 Å, which is calculated and not a measured one, and an adsorbate can change it. The clean face is metastable, as a rearranged form of a slab of 80 atoms lies about 0.1 eV lower in r²SCAN+rVV10.", "definition": "A binding energy is the energy that takes one electron out of that atom's core shell, with the other electrons relaxed and the nuclei held, as in the main line of an X-ray photoelectron spectrum (XPS). It counts from the Fermi level. For a shift from a gas, the clean face's work function is added. A shift is this line less the other, so that a positive one is a higher binding energy. Its initial-state part is the change in the depth of the shell's Kohn–Sham level without a hole, and its final-state part is the rest, which is negative where the hole is better screened. Satellites, multiplets and vibrations are left out.", "method": "Plane-wave PAW DFT in VASP 6.6.1, in r²SCAN, RPBE and PBEsol, all on that one structure, with a cutoff of 450 eV, real-space projectors, Gaussian smearing of 0.15 eV, a shifted 3×3 mesh, and the Coulomb kernel cut off across the vacuum. The PAW files are Ni, Si_GW, Ti_sv and Cl_GW. Each energy is the difference of two self-consistent total energies, with and without the hole (ΔSCF). The hole is spherical and has no spin, and the rest of the core is frozen. The runs are spin-polarised, with a free moment. The electron goes to the Fermi level. Our own classical correction, for a charge and its mirror image with the calculated dipole, takes out the repulsion of the hole's periodic images. Where a run lost the species' moment, it was started again with a moment held at first and then freed, and the lower state is used, unless that start failed or strongly magnetised the slab. Charges are Bader's, from critic2, and count the hole's own. They're only a rough guide to a shift, since a hole makes its atom's basin swell, and the border between two atoms of one element moves easily. So a species' gain of Bader electrons overstates what the hole draws from the slab, most of all where its atom is bonded to the surface. A bond here is a distance within about 0.4 Å of the sum of two covalent radii.", "scale": "The calculation gives only differences, so each functional is made to match one measured line of each element, which no shift depends on: Ti 2p3/2 at 453.8 eV from the Fermi level in titanium (as given by the X-Ray Data Booklet); Cl 2p3/2 at 207.39 eV in HCl gas (as given by Beach, 1985); Ni 2p3/2 at 852.8 eV from the Fermi level in NiAl (as given by Hsu et al., 1988); Si 2p3/2 at 107.1 eV in SiH4 gas (our estimate from the 107.3 eV that Ozaki et al., 2016 give for Si 2p, which we take for the doublet's centre).", "known_errors": "Our lab check was on faces of metals, clean and with atoms or small molecules. r²SCAN missed 19 measured shifts of the substrate's own top atoms by 0.07 eV on average, or 20% of their mean size (RPBE by 0.06 eV and PBEsol by 0.06 eV), and by 0.1 at most, and had the right sign in 15 of the 15 of 0.2 eV or more. It missed 34 binding energies by 0.20 eV on average, or 0.05% (RPBE by 0.26 eV and PBEsol by 0.27 eV), and by 0.7 at most. In a change of those from one species or surface to another it missed by 0.29 eV, or 23% of the changes' mean size. That met our own marks. It had no case like this one, with such a species on this sort of substrate, so these values' errors may be larger. A transition metal's own line in a compound is less sure: r²SCAN missed 6 measured shifts of Ti, Cr, Fe and Co between gases by 0.45 eV on average, or 18% (HSE06 by 0.30 eV). The scale of Ti and Ni is set in a metallic crystal, and carries over to other materials less well. On such scales r²SCAN's binding energies of gases were off from measurements by -0.1 to +0.1 eV for Sn, -1.2 to -0.3 eV for Ti, -1.1 to -0.3 eV for Cr, +0.3 to +0.4 eV for Fe and +0.2 to +0.9 eV for Co (at most 0.3%), and no other element was tested. A distance between such a line and another element's has that error too, and shifts between like compounds should be surer. On the molecules by which we chose the PAW files, r²SCAN's shifts differed on average from those of all-electron PySCF, whose whole core relaxes, by 0.09 eV for Ti (3%; 3 molecules; 0.10 eV in the final-state part alone), 0.09 eV for Cl (3%; 7 molecules; 0.03 eV in the final-state part alone), 0.08 eV for Ni (8%; 3 molecules; 0.23 eV in the final-state part alone) and 0.18 eV for Si (7%; 6 molecules; 0.11 eV in the final-state part alone). In tests on Al, Cu or Ru, a line moved by 0.02 eV on average and 0.07 at most with the holes twice as far apart, at the same coverage (6 holes, in PBEsol); by 0.01 eV on average and 0.02 at most with a finer k-mesh (6 holes, in PBEsol); by 0.04 eV on average and 0.14 at most with a cutoff of 600 eV and exact projectors (6 holes, in r²SCAN). At the top of a tall species the holes' distance moved one by 0.11 eV. No thicker slab of a metal was tested. No shift of a surface species from a free molecule was checked against measurements, and such a one also has the error of the face's vacuum level. The lines are for this coverage, and include the field of the species in the other cells. In three PBEsol tests outside metals, a quarter of the coverage moved a line by 0.14 to 0.37 eV, or 14 to 27% of the species' change to the vacuum level. A line also depends on its structure: bonds 0.02 Å shorter moved one molecule's Hf 4f by 0.22 eV.", "substrate": {"about": "Its own lines are of a hole in a supercell of 96 atoms of the bulk crystal, at the slab's calculated lattice. The scales' crystals have lattices of their own, so even a pure metal's line can differ a little from the one that sets its scale.", "binding_energy_eV": {"Ni 2p3/2": {"r²SCAN": 853.74, "RPBE": 853.68, "PBEsol": 853.66}, "Si 2p3/2": {"r²SCAN": 99.57, "RPBE": 99.68, "PBEsol": 99.77}}, "clean_face's_work_function_eV": {"r²SCAN": 4.72, "RPBE": 4.54, "PBEsol": 4.73}, "work_function_with_the_species_in_r²SCAN_eV": 5.15}, "lines": [{"line": "Ti 2p3/2", "atom": "Ti1", "which_is": "Ti in TiCl4, bonded to 4 Cl, and to Si of the surface", "atoms_like_it_with_itself": 1, "bond_lengths_ang": {"Cl": [2.2, 2.35, 2.51, 2.54], "surface Si": [2.58]}, "height_over_the_clean_face's_outermost_heavy_atom_ang": 2.1, "doubt": "The atom has a moment, so its measured line is split by the hole's spin, and this is only about the mean of those parts. So cases with and without spin compare poorly.", "binding_energy_eV": {"r²SCAN": 453.79, "RPBE": 454.16, "PBEsol": 454.28}, "shifts": [{"from": "free TiCl4's Ti bonded to 4 Cl", "eV": {"r²SCAN": -6.45, "RPBE": -5.89, "PBEsol": -5.55}, "initial-state_part_in_r²SCAN_eV": -2.0, "final-state_part_in_r²SCAN_eV": -4.45}], "in_r²SCAN": {"bader_charge_without_and_with_the_hole_e": [1.66, 1.33], "species'_gain_of_bader_electrons_with_the_hole": 1.27, "moment_without_and_with_the_hole_muB": [0.68, 2.12], "correction_for_the_hole's_images_already_included_eV": -0.01}}, {"line": "Cl 2p3/2", "atom": "Cl2", "which_is": "Cl in TiCl4, bonded to Ti, and to Si of the surface", "atoms_like_it_with_itself": 2, "bond_lengths_ang": {"Ti": [2.54], "surface Si": [2.19]}, "height_over_the_clean_face's_outermost_heavy_atom_ang": 2.1, "binding_energy_eV": {"r²SCAN": 199.17, "RPBE": 199.22, "PBEsol": 199.29}, "shifts": [{"from": "free TiCl4's Cl bonded to Ti", "eV": {"r²SCAN": -2.14, "RPBE": -2.16, "PBEsol": -2.01}, "initial-state_part_in_r²SCAN_eV": 0.15, "final-state_part_in_r²SCAN_eV": -2.29}], "in_r²SCAN": {"bader_charge_without_and_with_the_hole_e": [-0.74, -0.1], "species'_gain_of_bader_electrons_with_the_hole": 0.52, "range_of_the_like_atoms'_initial-state_shifts_from_this_one_eV": [0.0, 0.07], "correction_for_the_hole's_images_already_included_eV": -0.01}}, {"line": "Cl 2p3/2", "atom": "Cl3", "which_is": "Cl in TiCl4, bonded to Ti, and to Ni of the surface", "atoms_like_it_with_itself": 1, "bond_lengths_ang": {"Ti": [2.35], "surface Ni": [2.28]}, "height_over_the_clean_face's_outermost_heavy_atom_ang": 2.4, "binding_energy_eV": {"r²SCAN": 198.4, "RPBE": 198.53, "PBEsol": 198.62}, "shifts": [{"from": "free TiCl4's Cl bonded to Ti", "eV": {"r²SCAN": -2.91, "RPBE": -2.84, "PBEsol": -2.68}, "initial-state_part_in_r²SCAN_eV": -0.52, "final-state_part_in_r²SCAN_eV": -2.39}], "in_r²SCAN": {"bader_charge_without_and_with_the_hole_e": [-0.6, -0.04], "species'_gain_of_bader_electrons_with_the_hole": 0.64, "correction_for_the_hole's_images_already_included_eV": -0.02}}, {"line": "Cl 2p3/2", "atom": "Cl4", "which_is": "Cl in TiCl4, bonded to Ti", "atoms_like_it_with_itself": 1, "bond_lengths_ang": {"Ti": [2.2]}, "height_over_the_clean_face's_outermost_heavy_atom_ang": 3.8, "binding_energy_eV": {"r²SCAN": 198.07, "RPBE": 198.23, "PBEsol": 198.31}, "shifts": [{"from": "free TiCl4's Cl bonded to Ti", "eV": {"r²SCAN": -3.24, "RPBE": -3.14, "PBEsol": -2.99}, "initial-state_part_in_r²SCAN_eV": -0.94, "final-state_part_in_r²SCAN_eV": -2.3}], "in_r²SCAN": {"bader_charge_without_and_with_the_hole_e": [-0.55, 0.02], "species'_gain_of_bader_electrons_with_the_hole": 0.7, "correction_for_the_hole's_images_already_included_eV": -0.08}}, {"line": "Ni 2p3/2", "atom": "Ni5", "which_is": "surface Ni bonded to 4 Si, and to Cl of the species", "atoms_like_it_with_itself": 1, "bond_lengths_ang": {"Si": [2.25, 2.28, 2.31, 2.38], "species Cl": [2.28]}, "height_over_the_clean_face's_outermost_heavy_atom_ang": 0.2, "binding_energy_eV": {"r²SCAN": 852.97, "RPBE": 852.95, "PBEsol": 852.97}, "shifts": [{"from": "the substrate's own line", "eV": {"r²SCAN": -0.77, "RPBE": -0.73, "PBEsol": -0.7}, "initial-state_part_in_r²SCAN_eV": -0.74, "final-state_part_in_r²SCAN_eV": -0.03}], "in_r²SCAN": {"bader_charge_without_and_with_the_hole_e": [-0.34, 0.03], "correction_for_the_hole's_images_already_included_eV": 0.0}}, {"line": "Si 2p3/2", "atom": "Si6", "which_is": "surface Si bonded to 4 Ni and Si, and to Ti of the species", "atoms_like_it_with_itself": 1, "bond_lengths_ang": {"Ni": [2.28, 2.41, 2.43, 2.49], "Si": [2.48], "species Ti": [2.58]}, "height_over_the_clean_face's_outermost_heavy_atom_ang": 0.2, "binding_energy_eV": {"r²SCAN": 98.64, "RPBE": 98.83, "PBEsol": 98.99}, "shifts": [{"from": "the substrate's own line", "eV": {"r²SCAN": -0.93, "RPBE": -0.85, "PBEsol": -0.77}, "initial-state_part_in_r²SCAN_eV": -0.83, "final-state_part_in_r²SCAN_eV": -0.1}], "in_r²SCAN": {"bader_charge_without_and_with_the_hole_e": [0.02, -0.68], "correction_for_the_hole's_images_already_included_eV": 0.0}}, {"line": "Si 2p3/2", "atom": "Si7", "which_is": "surface Si bonded to 4 Ni and Si, and to Cl of the species", "atoms_like_it_with_itself": 2, "bond_lengths_ang": {"Ni": [2.25, 2.35, 2.4, 2.41], "Si": [2.47], "species Cl": [2.19]}, "height_over_the_clean_face's_outermost_heavy_atom_ang": 0.0, "binding_energy_eV": {"r²SCAN": 99.86, "RPBE": 99.93, "PBEsol": 100.04}, "shifts": [{"from": "the substrate's own line", "eV": {"r²SCAN": 0.29, "RPBE": 0.25, "PBEsol": 0.28}, "initial-state_part_in_r²SCAN_eV": 0.23, "final-state_part_in_r²SCAN_eV": 0.06}], "in_r²SCAN": {"bader_charge_without_and_with_the_hole_e": [0.73, -0.04], "range_of_the_like_atoms'_initial-state_shifts_from_this_one_eV": [0.0, 0.11], "correction_for_the_hole's_images_already_included_eV": 0.0}}], "agreement_of_the_functionals": {"shifts_whose_sign_they_agree_on": 7, "shifts_whose_sign_they_disagree_on": 0, "their_mean_span": "0.25 eV, or 11% of the shifts' mean size"}, "clean_face's_top_atoms'_binding_energies_in_r²SCAN_eV": ["Si bonded to 4 Ni and Si, 0.0 Å deep: 98.99", "Ni bonded to 4 Si, 0.0 Å deep: 852.90", "Si bonded to 5 Ni, 0.0 Å deep: 99.49", "Ni bonded to 5 Si, 0.1 Å deep: 852.82", "Ni bonded to 6 Si, 1.4 Å deep: 853.49", "Si bonded to 6 Ni and Si, 1.7 Å deep: 99.35", "Ni bonded to 6 Si, 2.0 Å deep: 853.55"], "structure": {"about": "In Å, with z along the outward normal. The atoms with lines are numbered, and the rest of the species and the slab's nearest atoms follow.", "cell_ang": [[10.179, 0.0, 0.0], [0.0, 11.095, 0.0], [0.0, 0.0, 21.0]], "atoms": ["Ti1 0.00 0.00 0.00", "Cl2 -2.53 -0.24 -0.02", "Cl3 0.02 -2.33 0.34", "Cl4 -0.02 1.37 1.73", "Ni5 0.43 -2.51 -1.89", "Si6 -0.37 1.70 -1.90", "Si7 -2.94 -0.98 -2.05", "Cl 2.51 -0.14 -0.05", "Si 2.15 -1.00 -2.03", "Si 1.37 -3.40 -3.73", "Ni -4.64 -2.45 -2.12", "Ni -2.07 3.21 -2.06", "Si -1.00 -1.60 -3.46", "Ni -4.51 0.08 -3.44", "Si -0.31 -4.74 -2.18", "Ni -1.95 0.64 -3.51", "Ni 0.56 0.07 -3.41", "Ni -2.09 -3.23 -2.23", "Ni 0.47 3.96 -2.18", "Si 1.42 2.28 -3.51", "Ni 3.05 -3.19 -2.25", "Si -3.66 -3.43 -3.82", "Si -1.11 4.11 -3.80", "Si -2.91 -0.46 -5.29", "Si -0.36 1.16 -5.26", "Ni 0.48 -1.96 -5.33", "Si -6.14 -1.53 -3.51", "Si -3.51 2.29 -3.51"]}, "run_times": ["the ground state of a slab in VASP, in PBEsol and then RPBE and then r²SCAN (85 atoms): 7,038 s on 16 vCPUs (AMD EPYC).", "the ground state of a slab in VASP, in r²SCAN and then RPBE and then PBEsol (85 atoms): 1,873 s on 16 vCPUs (AMD EPYC).", "a core hole of a slab in VASP, in PBEsol and then RPBE and then r²SCAN, 7 runs (85 atoms): 3,004 to 5,405 s each on 16 vCPUs (AMD EPYC, Intel Xeon).", "a core hole of a slab in VASP, in r²SCAN and then RPBE and then PBEsol, 2 runs (85 atoms): 4,850 to 5,586 s each on 16 vCPUs (AMD EPYC)."]}